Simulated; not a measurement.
{"formula": "NaPaPuS4", "space_group": "Imma", "property": "refractive index and optical absorption", "method": {"name": "r²SCAN+rVV10 by independent particles, moved to HSE06's gap, without excitons, local fields, phonons or spin–orbit coupling", "program": "dft"}, "notes": ["Coordinates of k are in the reciprocal axes of the conventional cell.", "The remaining notes are on the crystal's structure and ground state.", "Few compounds of Pa have been made, so a missing competing phase is likelier than usual.", "A partly filled 5f shell has several states in r²SCAN, and a calculation can end in one that is up to 0.1 eV per atom above the lowest, with another gap and another ranking of the magnetic orders.", "The ground state's moments on protactinium and plutonium are the spins alone, without the orbital moments that spin–orbit coupling brings. The real moments on protactinium and plutonium, and their order, may be quite different, or they may vanish.", "r²SCAN puts the filled 5f levels of protactinium and plutonium too high and the empty ones too low, so the real gap may be much wider than r²SCAN's.", "r²SCAN+rVV10 can choose the wrong magnetic order, or give one to a crystal that really has none."], "caution": "Some of these results are doubtful; see the notes after them.", "structure": {"cell": {"a": 8.234, "b": 8.241, "c": 11.61}, "sites": [["Na", "4e", 0, 0.25, 0.63], ["Pa", "4a", 0, 0, 0], ["Pu", "4c", 0.25, 0.25, 0.25], ["S", "8h", 0, 0.0229, 0.2334], ["S", "8i", 0.2223, 0.25, 0.0078]], "relaxed_in": "r²SCAN+rVV10", "starting_structure": "a calculated one from the Alexandria database"}, "values": {"refractive_index_at_589_nm": null, "onset_of_direct_absorption_at_1_per_μm_eV": null}, "ground_state": {"method": "r²SCAN+rVV10", "program": "dft", "energy_above_hull_meV_per_atom": 97, "magnetic_order": "ferromagnetic", "kind_of_order_is_decided_in_this_method": false}, "notes_on_the_results": {"notes": ["The unshifted direct gap is under 0.15 eV. The dipoles grow as one over that gap, and a shift doesn't shrink them, so the absorption near the edge can be far too high. So none of the figures in these notes is given as a value.", "Optical spectrum by independent particles, in the DFT code with r²SCAN+rVV10, without excitons, local fields, phonons or spin–orbit coupling. Every transition is moved up by 1.49 eV, which makes the least direct gap 1.63 eV, as in HSE06. That is also its band gap.", "The transition across r²SCAN+rVV10's least direct gap, at a point near k = (0, 0, 0.5), is forbidden or nearly so: its Kane energy 2|p|²/m is under 0.01 eV. No transition at that point up to 3.0 eV higher has a mean Kane energy of 1 eV.", "Averaged over polarisations, absorption reaches 1 per μm (10⁴ cm⁻¹) at 1.63 eV, which is at the band gap of 1.63 eV, and 10 per μm at 3.66 eV. At 589 nm (2.10 eV) it is 3.7 per μm.", "Some polarisation reaches 1 per μm at 1.63 eV, and at 1.71 eV all of them do, a spread of 0.09 eV. By axis, it is first reached at 1.63 eV along a, 1.71 eV along b and 1.67 eV along c.", "Up to 9 eV, the mean ε₂, smoothed by 0.1 eV, has peaks of 1.7 at 1.8 eV, 6.3 at 5.7 eV and 6.0 at 8.3 eV.", "With the ions held, the mean permittivity is 5.23 in the static limit, for a long-wave index of 2.29 and a birefringence of 0.064. At 589 nm the mean refractive index is 2.33 (2.38 along a, 2.38 along b and 2.23 along c), with a birefringence of 0.149. That photon's energy lies above the direct gap, so the index there is the real part of a complex one, and can change fast with the wavelength. The mean index doesn't rise from 656 nm to 486, where it is 2.29 and 2.28, so it has no Abbe number.", "Sunlight (AM1.5G) offers 24.7 mA/cm² above the band gap of 1.63 eV, of which a film 500 nm thick on a mirror, with no reflection at its front, absorbs 24.6. With only the radiative loss of a perfect absorber with that gap, the film's efficiency would be 30.1%.", "The shift exceeds the gap that it corrects, so the strength of the absorption near the edge is uncertain. In a magnet one shift for all transitions is crude, and those within an ion's own shell, which colour many such crystals, are missing. With Pa and Pu, spin–orbit coupling could lower the edge by anything from almost nothing to about 1.2 eV, and no value from this spectrum is corrected for that. If p, d or f levels of Pa and Pu form a band edge, spin–orbit coupling mixes them, which can brighten a weak or forbidden transition, though not one that parity forbids, and can shrink the spread between polarisations. r²SCAN+rVV10 misplaces the f levels of Pa and Pu, so the transitions from or to them are unreliable.", "The remaining notes are on the crystal's structure and ground state.", "The magnetic order is undecided, since the lowest states are too close to rank with confidence."], "on_the_method": {"known_error": "Our tests don't cover a spectrum that fails its checks."}}, "run_times": {"this_property": ["HSE06 single point with band energies, 2 runs (14 atoms, 16 k-points, bands at 4 k-points, spin-polarised): 5.8 to 8.8 min each on 16 vCPUs (Intel Xeon).", "PBEsol+U single point, 2 runs (14 atoms, 2×2×2 k-mesh, spin-polarised): 27 s to 3.8 min each on 4 vCPUs (Intel Xeon).", "PBEsol+U search for the lowest filling of the orbitals (14 atoms, 2×2×2 k-mesh, spin-polarised, light settings): 2.0 min on 4 vCPUs (Intel Xeon).", "r²SCAN+rVV10 single point with independent-particle optics, 2 runs (14 atoms, 384 k-points, spin-polarised): 3.7 min (1 k-point for the optics, 67 empty bands) and 24 min (119 empty bands, k·p interpolation between the k-points) on 16 vCPUs (Intel Xeon).", "Together these used 12 vCPU-hours."]}}